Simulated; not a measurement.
{"formula": "Rb3ZrF7", "space_group": "Cm", "property": "refractive index and optical absorption", "method": {"name": "r²SCAN by independent particles, moved to HSE06's gap, without excitons, local fields, phonons or spin–orbit coupling", "program": "dft", "known_error": "In our tests on 54 crystals with direct gaps over 1.2 eV, it missed the refractive index measured below the gap by 3% on average, while Abbe numbers were about a quarter too high, and absorption near the edge was often only half the measured."}, "notes": ["The onsets rest on HSE06's gap, which is too narrow in such halides, and leave out excitons, which lower a real edge and so take back part of that error. In our tests on five, that gap lay from 1.5 eV under the measured edge of absorption to 0.3 above it.", "The remaining notes are on the crystal's structure and ground state.", "The gap of a halide in r²SCAN is typically 25 to 35% too narrow, by our tests."], "caution": "The crystal's structure or ground state is in some doubt; see the notes after the results.", "values": {"refractive_index_at_long_wavelengths": 1.43, "electronic_permittivity": 2.05, "refractive_index_at_589_nm": 1.44, "birefringence_at_long_wavelengths": 0.002, "birefringence_at_589_nm": 0.002, "abbe_number": 87, "onset_of_direct_absorption_at_1_per_μm_eV": 8.53, "onset_above_band_gap_eV": 0.4, "onset_of_direct_absorption_at_10_per_μm_eV": 8.99, "direct_absorption_at_589_nm_per_μm": 0, "efficiency_of_an_ideal_solar_cell_0.5_μm_thick_by_direct_absorption_percent": 0.0}, "measured": ["Measured on Rb3ZrF7 (phase not stated): refractive index 1.424 (at 589 nm)."], "structure": {"cell": {"a": 8.811, "b": 8.449, "c": 7.125, "beta": 124.28}, "sites": [["Rb", "2a", 0, 0, 0], ["Rb", "4b", 0.0044, 0.2636, 0.5062], ["Zr", "2a", 0.4548, 0, 0.9722], ["F", "2a", 0.1668, 0, 0.7643], ["F", "2a", 0.3706, 0, 0.192], ["F", "2a", 0.632, 0, 0.8669], ["F", "4b", 0.1325, 0.3351, 0.2128], ["F", "4b", 0.3792, 0.2067, 0.7813]], "relaxed_in": "r²SCAN", "starting_structure": "a calculated one from the Alexandria database"}, "ground_state": {"method": "r²SCAN", "program": "dft", "energy_above_hull_meV_per_atom": 0, "magnetic_order": "none"}, "notes_on_the_results": {"notes": ["Every transition is moved up by 1.31 eV, which makes the least direct gap 8.13 eV, as in HSE06. That is also its band gap, to within 0.02 eV.", "The transition across r²SCAN's least direct gap, at Γ, is forbidden or nearly so: its Kane energy 2|p|²/m is under 0.01 eV. The first transition at that point whose mean Kane energy is 1 eV or more lies 0.36 eV higher.", "Direct absorption that is under 1 per μm, but can still matter in a thick piece, begins at the least direct gap of 8.13 eV.", "Some polarisation reaches 1 per μm at 8.48 eV, and at 8.58 eV all of them do, a spread of 0.10 eV. The first polarisation lies nearly perpendicular to the bc plane and the last along c, 87° apart.", "Up to 15 eV, the mean ε₂, smoothed by 0.1 eV, has 5 peaks, of which the lowest in energy and the most prominent are 1.3 at 9.3 eV, 2.2 at 9.7 eV, 1.6 at 10.9 eV and 2.4 at 12.4 eV.", "The remaining notes are on the crystal's structure and ground state.", "Learned potentials relaxed some other structures of this formula and put them higher, and DFT didn't calculate them, so one may still be lower."]}, "run_times": {"this_property": ["HSE06 single point with band energies (11 atoms, 3×3×3 k-mesh, bands at 6 k-points): 10 s on 16 vCPUs (AMD EPYC).", "r²SCAN single point with independent-particle optics (11 atoms, 75 k-points, 99 bands, k·p interpolation between the k-points): 60 s on 4 vCPUs (AMD EPYC).", "r²SCAN single point with independent-particle optics (11 atoms, 75 k-points, 1 k-point for the optics, 36 empty bands): 20 s on 4 vCPUs (AMD EPYC).", "Together these used 8.0 vCPU-minutes."]}}